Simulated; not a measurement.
{"series": "Binding of C₂H₇NO, to give Ga(III) with n × ethanolamine, at a net charge of +3", "what_changes": "the number of ligands, n", "about": "These values are gathered from the members' own records, and the series may have further members that aren't given here. A pair of members is compared in the methods that have both. The methods disagree on it if two put it in opposite orders, each by more than any stated margin, and it's otherwise too close to tell if one is within that margin. Signs are counted likewise. A percentage is null where the mean size is within the margin. Agreement between methods doesn't show that they're right.", "quantities": [{"quantity": "log₁₀ K of binding, with 12 outer waters", "methods_and_checks": ["Single points in def2-TZVPD and SMD water, with any CCSD(T) in a local approximation (DLPNO) and near its basis limit, on B3LYP-D4's structures and vibrations of the lowest forms that a learned potential proposed, at 25 °C. Any CCSD(T) has ωB97M-V's outer waters. All methods share their arrangements, which scatter by about 6 kJ/mol a solute, so small differences between members may be chance. Against 553 binding constants that were measured, or follow from measured constants, ωB97M-V's values with 12 outer waters were 2.5 powers of ten off on average (50% of their mean size), with a mean error of +1.8. The other methods' average misses were: PBE0-D3(BJ) 3.3, r²SCAN-D4 2.9, CCSD(T) 2.5 (on 131). Between like-charged cases that differ only in the ion or the ligand, the 2741 changes were off by 67% of their measured mean size, and 92% of the 1754 of a power of ten or more had the right sign. Within one oxidation state, the 2708 changes were off by 67% of their measured mean size, and 92% of the 1736 of a power of ten or more had the right sign. The check of ωB97M-V, whose marks were 2 powers of ten, 50% and 85%, was missed."], "members": [{"member": "n = 1", "note": "[Ga(H₂O)₆]³⁺ + C₂H₇NO ⇌ [Ga(C₂H₇NO)(H₂O)₄]³⁺ + 2 H₂O.", "ωB97M-V": 7.5, "PBE0-D3(BJ)": 7.9, "r²SCAN-D4": 7.4, "CCSD(T)": 8.8}, {"member": "n = 2", "note": "[Ga(C₂H₇NO)(H₂O)₄]³⁺ + C₂H₇NO ⇌ [Ga(C₂H₇NO)(C₂H₈NO)(OH)(H₂O)₂]³⁺ + H₂O.", "ωB97M-V": 3.3, "PBE0-D3(BJ)": 4.3, "r²SCAN-D4": 2.6}], "agreement": {"margin": 0.5, "all methods": {"on_each_member's_sign": {"agree": 2, "disagree": 0}, "on_each_pair's_order": {"agree": 1, "disagree": 0}}, "PBE0-D3(BJ) against ωB97M-V": {"on_each_member's_sign": {"agree": 2, "disagree": 0}, "on_each_pair's_order": {"agree": 1, "disagree": 0}, "mean_difference": 0.7, "mean_absolute_difference_as_percent_of_the_mean_size": 13.0, "mean_absolute_difference_in_changes_between_members_as_percent_of_their_mean_size": 14.3}, "r²SCAN-D4 against ωB97M-V": {"on_each_member's_sign": {"agree": 2, "disagree": 0}, "on_each_pair's_order": {"agree": 1, "disagree": 0}, "mean_difference": -0.4, "mean_absolute_difference_as_percent_of_the_mean_size": 7.4, "mean_absolute_difference_in_changes_between_members_as_percent_of_their_mean_size": 14.3}}}, {"quantity": "log₁₀ K of binding, with no outer waters", "methods_and_checks": ["Single points in def2-TZVPD and SMD water, with any CCSD(T) in a local approximation (DLPNO) and near its basis limit, on B3LYP-D4's structures and vibrations of the lowest forms that a learned potential proposed, at 25 °C. Each species' form was chosen by ωB97M-V, allowing for outer waters, and so needn't be its lowest without them, or in another method. Against 553 binding constants that were measured, or follow from measured constants, ωB97M-V's values with no outer waters were 9.3 powers of ten off on average (185% of their mean size), with a mean error of +9.3. The other methods' average misses were: PBE0-D3(BJ) 10.0, r²SCAN-D4 10.1, LC-ωPBE-D3(BJ) 10.4, CCSD(T) 9.1 (on 188). Between like-charged cases that differ only in the ion or the ligand, the 2741 changes were off by 121% of their measured mean size, and 93% of the 1754 of a power of ten or more had the right sign. Within one oxidation state, the 2708 changes were off by 120% of their measured mean size, and 93% of the 1736 of a power of ten or more had the right sign. The check of ωB97M-V, whose marks were 2 powers of ten, 50% and 85%, was missed."], "members": [{"member": "n = 1", "note": "[Ga(H₂O)₆]³⁺ + C₂H₇NO ⇌ [Ga(C₂H₇NO)(H₂O)₄]³⁺ + 2 H₂O.", "ωB97M-V": 9.8, "PBE0-D3(BJ)": 10.4, "r²SCAN-D4": 9.4, "LC-ωPBE-D3(BJ)": 11.4, "CCSD(T)": 11.1}, {"member": "n = 2", "note": "[Ga(C₂H₇NO)(H₂O)₄]³⁺ + C₂H₇NO ⇌ [Ga(C₂H₇NO)(C₂H₈NO)(OH)(H₂O)₂]³⁺ + H₂O.", "ωB97M-V": 9.2, "PBE0-D3(BJ)": 10.2, "r²SCAN-D4": 10.0, "LC-ωPBE-D3(BJ)": 10.2}], "agreement": {"margin": 0.5, "all methods": {"on_each_member's_sign": {"agree": 2, "disagree": 0}, "on_each_pair's_order": {"agree": 0, "disagree": 1}}, "PBE0-D3(BJ) against ωB97M-V": {"on_each_member's_sign": {"agree": 2, "disagree": 0}, "on_each_pair's_order": {"agree": 0, "disagree": 0, "too_close_to_tell": 1}, "mean_difference": 0.8, "mean_absolute_difference_as_percent_of_the_mean_size": 8.4, "mean_absolute_difference_in_changes_between_members_as_percent_of_their_mean_size": 66.7}, "r²SCAN-D4 against ωB97M-V": {"on_each_member's_sign": {"agree": 2, "disagree": 0}, "on_each_pair's_order": {"agree": 0, "disagree": 1}, "mean_difference": 0.2, "mean_absolute_difference_as_percent_of_the_mean_size": 6.3, "mean_absolute_difference_in_changes_between_members_as_percent_of_their_mean_size": 200.0}, "LC-ωPBE-D3(BJ) against ωB97M-V": {"on_each_member's_sign": {"agree": 2, "disagree": 0}, "on_each_pair's_order": {"agree": 1, "disagree": 0}, "mean_difference": 1.3, "mean_absolute_difference_as_percent_of_the_mean_size": 13.7, "mean_absolute_difference_in_changes_between_members_as_percent_of_their_mean_size": 100.0}}}, {"quantity": "the product's shortest bond from the centre to that ligand, in Å", "methods_and_checks": ["B3LYP-D4 in C-PCM water, with no outer waters. Each species' form was chosen by ωB97M-V, allowing for outer waters, and so needn't be its lowest without them, or in another method."], "members": [{"member": "n = 1", "note": "In [Ga(C₂H₇NO)(H₂O)₄]³⁺.", "B3LYP-D4": 2.022}, {"member": "n = 2", "note": "In [Ga(C₂H₇NO)(C₂H₈NO)(OH)(H₂O)₂]³⁺.", "B3LYP-D4": 2.037}]}]}